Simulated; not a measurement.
{"formula": "SnGe2O4", "space_group": "P4_2/mbc", "property": "band gap under pressure", "method": {"name": "r²SCAN, from cells of slightly less and more volume with the shape and atoms relaxed, at 0 K", "program": "dft", "known_error": "In our tests of r²SCAN on nine mostly stiff crystals without moments, the gap's dE/d ln V was on average 1.0 eV from the measured one and its dE/dP 7 meV per GPa, though a soft crystal's error per GPa can be many times that."}, "notes": ["The slopes leave out spin–orbit coupling, which can change them.", "The remaining notes are on the crystal's structure and ground state.", "The gap in r²SCAN is typically 20 to 30% too narrow, by our tests."], "structure": {"cell": {"a": 8.339, "c": 6.073}, "sites": [["Sn", "4d", 0, 0.5, 0.25], ["Ge", "8h", 0.1585, 0.1711, 0], ["O", "8g", 0.3236, 0.8236, 0.25], ["O", "8h", 0.1082, 0.6269, 0]], "relaxed_in": "r²SCAN", "starting_structure": "a guess, made by putting other elements into another crystal's structure, and relaxing or resizing it with learned potentials"}, "values": {"gap_slope_with_pressure_meV_per_GPa": 26.4, "gap_slope_with_log_volume_eV": -1.92, "least_direct_gap_slope_with_log_volume_eV": -2.4, "hydrostatic_bulk_modulus_GPa": 72.5}, "ground_state": {"method": "r²SCAN", "program": "dft", "energy_above_hull_meV_per_atom": 142, "band_gap_eV": 2.03, "band_gap_with_spin_orbit_eV": 2.04, "magnetic_order": "none"}, "notes_on_the_results": {"notes": ["With 2% less and more volume (steps of 0.02 in ln V), and the shape and atoms relaxed, the pressure changes by +1.52 and −1.38 GPa, which is a bulk modulus of 72.5 GPa. Each 1% of volume changes a by 0.40% and c by 0.20%.", "The r²SCAN gap changes by +40 meV when squeezed and by −37 meV when stretched, so dE/d ln V is −1.92 eV and dE/dP is 26.4 meV per GPa.", "The least direct gap changes by +50 meV when squeezed and by −46 meV when stretched, so its dE/d ln V is −2.40 eV and its dE/dP is 33.0 meV per GPa."]}, "run_times": {"this_property": ["r²SCAN relaxation in a fixed cell, 5 runs (28 atoms, 96 k-points): from 14 s (5 steps) to 24 s (4 steps) on 16 vCPUs (AMD EPYC), summing to 89 s.", "r²SCAN single point with band energies, 3 runs (28 atoms, 24 k-points, bands at 30 k-points): 12 to 14 s each on 16 vCPUs (AMD EPYC), summing to 38 s.", "Together these used 34 vCPU-minutes."]}}